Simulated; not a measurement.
{"formula": "MoCo2Ge3", "space_group": "Pmc2_1", "property": "plasma frequency and Fermi velocity", "method": {"name": "r²SCAN", "program": "The DFT code and BoltzTraP2 26.3.1", "known_error": "In our tests on 28 metals, its plasma frequencies missed the measured ones by 13% in the median and were mostly too high, most of all in the magnets Fe and FeSn, at 1.7 and 2.6 times the measured."}, "notes": ["BoltzTraP2 interpolated the bands from 756 irreducible k-points. The sums over the Fermi surface are at 300 K, without spin–orbit coupling. The plasma frequency is Drude's, unscreened. All electrons are taken to have one mean free path λ, which isn't calculated. Correlations that make electrons heavier are left out.", "These are the figures of the magnetic order that is given, and can change much with that order.", "The remaining notes are on the crystal's structure and ground state.", "r²SCAN puts the magnetic metals Cr, Fe and Co too low in energy beside many of their compounds, so one that has been made can seem unstable, most of all where that element is among its competing phases.", "r²SCAN can give a metal moments that are too large, or that the real one lacks, and can choose the wrong order."], "caution": "The crystal's structure or ground state is in some doubt; see the notes after the results.", "structure": {"cell": {"a": 3.374, "b": 9.186, "c": 5.494}, "sites": [["Mo", "2a", 0, 0.1043, 0], ["Co", "2a", 0, 0.2226, 0.4877], ["Co", "2b", 0.5, 0.4656, 0.5052], ["Ge", "2a", 0, 0.387, 0.8112], ["Ge", "2b", 0.5, 0.0772, 0.6595], ["Ge", "2b", 0.5, 0.2905, 0.189]], "relaxed_in": "r²SCAN", "starting_structure": "a calculated one from the Alexandria database"}, "values": {"plasma_frequency_eV": 1.86, "rms_fermi_velocity_1e5_m_per_s": 2.3, "resistivity_times_mean_free_path_1e-16_ohm_m2": 35.5, "lowest_plasma_frequency_eV": 0.5, "highest_plasma_frequency_eV": 2.64, "resistivity_times_mean_free_path_along_best_axis_1e-16_ohm_m2": 18.4, "resistivity_times_mean_free_path_along_worst_axis_1e-16_ohm_m2": 329}, "ground_state": {"method": "r²SCAN", "program": "dft", "energy_above_hull_meV_per_atom": 89, "magnetic_order": "antiferromagnetic", "kind_of_order_is_decided_in_this_method": false}, "notes_on_the_results": {"notes": ["The plasma frequency is 2.64 eV along a, 1.79 along c and 0.50 along b, with a root mean square of 1.86. On their own k-mesh, these sums have 0.36 states per eV and atom at the Fermi level.", "The resistivity times λ is 18.4 × 10⁻¹⁶ Ω m² along a, 36.6 along c and 329 along b, with a harmonic mean of 35.5.", "The remaining notes are on the crystal's structure and ground state.", "The magnetic order is undecided, since the lowest states are too close to rank with confidence.", "Against the structure on which the magnetic orders were first compared, the lowest one's relaxation strains the crystal by up to 2.6% and shifts atoms by up to 0.07 Å."]}, "run_times": {"this_property": ["r²SCAN single point with band energies, 9 runs (24 atoms, 264 k-points, spin-polarised): from 2.4 min (bands at 252 k-points) to 8.4 min (bands at 320 k-points) on 16 vCPUs, summing to 44 min.", "BoltzTraP2, band interpolation and Boltzmann transport, 4 runs (24 atoms, 22 bands): from 5 s (54 irreducible k-points) to 8 s (756 irreducible k-points) on 4 vCPUs (AMD EPYC), summing to 23 s.", "Together these used 12 vCPU-hours."]}}